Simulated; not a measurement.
{"material": "amorphous Ta₆₈Hf₁₈Y₁₄ oxide", "nominal_atomic_percent": {"Hf": 5.5, "O": 69.42, "Ta": 20.8, "Y": 4.28}, "how_its_cells_were_made": "The learned potential PET-MAD-S 1.6 cooled 6 melts of about 100 atoms (starting temperature 4200 to 4500 K) at 93 to 99 K/ps, with its pressure corrected to DFT's, to 45% of their starting temperature, and then to 300 K in a few ps. VASP, in r²SCAN+rVV10 without spin, then relaxed each glass's atoms and volume at 0 K. Springs kept the hot anions from pairing. So fast a quench leaves more disorder than a real glass has, and the composition may really crystallise or unmix.", "cell": "Number 3 of 6. One cell's values scatter about the glass's.", "atoms_in_the_cell": {"Hf": 5, "O": 71, "Ta": 22, "Y": 4}, "structure": {"method": "A learned potential's quench, last relaxed in r²SCAN+rVV10 by our DFT code.", "cubic_cell_side_angstrom": 11.335, "positions_angstrom": {"Hf": [[3.46, 2.93, 6.26], [2.4, 10.11, 8.8], [4.45, 8.27, 0.37], [7.95, 5.5, 3.82], [1.62, 6.55, 9.88]], "O": [[4.35, 1.17, 6.37], [7.17, 3.57, 3.67], [10.52, 0.42, 5.92], [3.51, 8.93, 7.72], [7.3, 8.19, 8.58], [5.08, 8.85, 9.88], [5.29, 7.29, 6.93], [0.2, 6.19, 2.72], [2.03, 9.38, 2.03], [10.05, 3.02, 6.73], [6.84, 2.0, 7.65], [9.89, 5.18, 0.63], [1.19, 8.65, 9.61], [9.79, 10.23, 9.5], [1.16, 10.9, 7.37], [9.84, 7.45, 8.73], [5.96, 0.93, 10.0], [8.63, 1.7, 10.27], [7.85, 10.21, 2.62], [2.47, 1.84, 10.63], [1.77, 3.45, 1.71], [10.29, 6.16, 5.7], [7.31, 4.05, 11.15], [1.87, 0.45, 4.37], [6.33, 0.87, 1.27], [0.54, 10.81, 11.16], [9.63, 4.33, 3.94], [5.98, 9.26, 4.17], [4.21, 2.81, 8.3], [2.92, 9.92, 10.95], [3.77, 4.88, 7.0], [5.24, 9.96, 1.21], [5.97, 10.53, 7.57], [5.02, 3.65, 2.02], [0.98, 8.35, 6.54], [10.84, 8.88, 1.5], [4.1, 10.63, 3.39], [9.07, 2.78, 1.58], [5.46, 6.54, 0.01], [0.49, 3.3, 3.99], [5.98, 1.04, 3.78], [9.9, 8.97, 6.55], [0.29, 7.13, 0.02], [1.57, 2.56, 6.69], [2.9, 1.04, 1.86], [1.55, 4.59, 10.21], [0.91, 6.31, 7.98], [10.94, 2.43, 11.15], [6.45, 6.66, 4.59], [11.03, 1.33, 8.84], [7.48, 10.01, 10.61], [9.05, 6.97, 2.91], [3.15, 8.58, 4.77], [6.14, 4.96, 8.13], [3.77, 0.18, 9.01], [4.17, 6.16, 4.95], [4.59, 4.08, 10.71], [7.57, 5.04, 5.96], [2.63, 7.48, 0.16], [9.09, 1.13, 3.83], [3.48, 6.27, 9.08], [8.85, 7.67, 0.02], [0.05, 1.29, 2.51], [9.38, 4.23, 9.33], [0.29, 9.76, 4.22], [5.31, 3.7, 5.43], [3.38, 2.75, 4.15], [1.57, 5.64, 5.28], [4.52, 7.51, 2.32], [6.94, 5.58, 2.1], [9.31, 0.07, 0.66]], "Ta": [[10.14, 6.98, 1.4], [8.67, 8.65, 9.79], [4.46, 4.61, 8.93], [0.12, 5.22, 4.29], [2.44, 10.06, 3.72], [5.32, 1.0, 7.98], [10.43, 0.42, 10.47], [7.4, 0.46, 11.15], [11.33, 10.03, 6.05], [10.81, 7.25, 7.13], [5.51, 8.81, 8.12], [5.51, 2.83, 3.66], [4.86, 7.76, 4.06], [11.28, 1.73, 7.05], [1.39, 3.1, 11.28], [5.9, 4.88, 0.75], [9.19, 3.67, 11.07], [1.92, 1.94, 3.08], [1.19, 8.94, 0.32], [6.09, 10.69, 2.81], [5.7, 5.53, 6.13], [9.97, 2.52, 3.15]], "Y": [[4.07, 0.45, 11.31], [8.16, 3.68, 7.62], [2.8, 6.95, 6.61], [9.96, 10.66, 2.68]]}}, "density": {"method": "The volume that VASP's r²SCAN+rVV10 gave after the learned potential's quench.", "known_error": "It was 4% from the measured density (root mean square) in 45 oxide glasses and dense films.", "g_per_cm3": 7.26}, "thermal_conductivity": {"method": "Calculated by the harmonic theory of Allen and Feldman, in r²SCAN+rVV10 without spin, by our plane-wave PAW DFT code. That relaxed the cell's atoms again at its volume, to 0.003 eV/Å, and found its force constants by perturbation theory, at 500 eV and Γ. They were interpolated to 4×4×4 wavevectors, with the long-ranged forces of the Born charges. A mode's diffusivity sums its couplings to the others by the heat flux, and we gave that sum's delta function a Gaussian's standard deviation of 1 meV, which is four spacings of the lower half of the modes. The modes have Bose–Einstein statistics, and the structure is frozen at every temperature. Anharmonicity, the long free paths of sound waves, any electrons' heat and a film's interfaces are left out.", "known_error": "It usually reads low, and it failed its check on films. For about 55 bulk oxide glasses at room temperature, it gave a median 0.8 of the measured value, and 0.65 to 1.1 for eight in ten. About a quarter of those were measured as diffusivities, which we multiplied by our own heat capacities. For 19 oxide and nitride films the median was 0.8 too, but that range was 0.5 to 1.6, and it predicted the changes between one laboratory's films no better than assuming none. In–Zn and In–Ga–Zn oxides read 0.45 to 0.75, and no oxide of Hf or Zr could be checked. Other temperatures are nearly unchecked, and the cold values can be much lower still, as Si₃N₄'s was at 100 K.", "at_300_k_w_per_m_k": 0.632, "along_x_y_and_z_at_300_k_w_per_m_k": [0.628, 0.667, 0.6], "by_temperature_w_per_m_k": {"100 K": 0.339, "150 K": 0.449, "200 K": 0.528, "250 K": 0.587, "300 K": 0.632, "400 K": 0.69, "500 K": 0.725, "600 K": 0.746}}, "dielectric_response": {"method": "Perturbation theory in r²SCAN+rVV10 by our DFT code, on a shifted 2×2×2 mesh, with the ions' part from the harmonic modes at Γ. One soft mode can dominate that part in a cell.", "known_error": "These weren't themselves checked against measurements. In 356 oxide cells both constants were a median 2% above those of a method in VASP, whose static constant erred by about 25% against measured oxides. That one was 1.6 to 1.8 times too high for five of nine films with much La or Zr, and only 0.4 to 0.6 of the four highest measured constants, those of Nb₂O₅, SrTa₂O₆, LaLuO₃ and a bismuth borate.", "electronic_dielectric_constant": 3.98, "static_dielectric_constant": 15.1, "mean_born_charges_e": {"Hf": 5.24, "O": -2.36, "Ta": 5.67, "Y": 4.19}}, "run_times": ["r²SCAN+rVV10 relaxation, perturbation theory with a field and Allen–Feldman sums in our DFT code (102 atoms): 777 s on 16 vCPUs (AMD EPYC)."]}